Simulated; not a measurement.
{"formula": "Mn2GaAl", "space_group": "P4/mmm", "property": "Bader charges", "method": {"name": "r²SCAN, with Bader's analysis of the density", "program": "our DFT code", "known_error": "In our tests on over 100 crystals, our DFT code's and VASP's mean charges of an element differed by 0.01 e in the median, and by about 0.3 e at most, in perchlorates, where our DFT code's match a calculation with all the electrons."}, "notes": ["A Bader charge is not an oxidation state: in a salt it's usually smaller, and in an alloy it also counts how the atoms share the space.", "Our own script averages the atoms' charges, and gives any maximum of the density on a bond between two like atoms of a non-metal or metalloid to those atoms.", "Electrons between the atoms, as in an electride, count as an atom's unless the density has a maximum there.", "The remaining notes are on the crystal's structure and ground state.", "r²SCAN can give a metal moments that are too large, or that the real one lacks, and can choose the wrong order.", "r²SCAN's large moments on Mn made several metals' volumes over 5% too large in our tests."], "caution": "The crystal's structure or ground state is in some doubt; see the notes after the results.", "structure": {"cell": {"a": 3.915, "c": 3.646}, "sites": [["Mn", "2e", 0, 0.5, 0.5], ["Ga", "1a", 0, 0, 0], ["Al", "1c", 0.5, 0.5, 0]], "relaxed_in": "r²SCAN", "starting_structure": "a calculated one from the Alexandria database"}, "values": {"mean_charges_e": {"Mn": -0.04, "Ga": -0.72, "Al": 0.79}, "mean_basin_volumes_Å3": {"Mn": 13.9, "Ga": 17.0, "Al": 11.0}}, "ground_state": {"method": "r²SCAN", "program": "our DFT code", "energy_above_hull_meV_per_atom": 0, "magnetic_order": "antiferromagnetic"}, "notes_on_the_results": {"notes": ["The remaining notes are on the crystal's structure and ground state.", "Against the structure on which the magnetic orders were first compared, the lowest one's relaxation strains the crystal by up to 2.9%."]}, "run_times": {"this_property": ["Our DFT code, r²SCAN single point with Bader charges (8 atoms, 810 k-points, spin-polarised): 43 s on 4 vCPUs (AMD EPYC)."]}}